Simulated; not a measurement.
{"formula": "ScTiIrO6", "space_group": "P-31c", "property": "Mössbauer parameters", "of": {"nucleus": "193Ir"}, "method": {"name": "r²SCAN", "program": "our DFT code", "known_error": "In our tests its isomer shifts missed 7 measured ones by 0.12 mm/s on average, of a range of 2.5, but none was in an alloy."}, "notes": ["The parameters are for atoms at rest. They are calculated with harder PAW data than usual. Velocities are for the γ ray of 73 keV. The splitting has the sign of eQVzz, for the ground level's tabulated quadrupole moment Q of +751 mb (Stone, IAEA, INDC(NDS)-0833, 2021).", "The hyperfine field rests on the calculated magnetic order, leaves out its orbital and dipolar parts, which can be as large, and isn't given as a value. It has hardly been tested at this nucleus, and may be several times off.", "The isomer shift is against Ir metal, from the density at the nucleus by a straight line that is fitted to the measured shifts of 7 sites. So few sites make the known error itself unsure, and five of them are complex ions, which we calculated in salts of our own choice. We have compared this nucleus's splitting with measurement in only one oxide, where they agreed.", "Spin–orbit coupling is left out, which can move the gradients at and beside Ir. In our tests it moved some heavy elements' by next to nothing, and Bi's in Bi₂Se₃ by over half.", "The gradients are those of the magnetic state, whose order, uneven filling of the orbitals or slight distortion can give a site a gradient or an asymmetry that the structure's symmetry forbids.", "In our repeats, our DFT code's and VASP's largest splittings of this nucleus differed by over a quarter in 8 of 34 crystals.", "The gradient at Ir depends on how its open d shell is filled, which spin–orbit coupling, left out here, can change. In our tests on four salts of Fe with nearly degenerate d orbitals, the splittings were mostly 1.6 to 3 times too large.", "The remaining notes are on the crystal's structure and ground state.", "The magnetic orders were compared without spin–orbit coupling, which is strong on Ir, and can change which is lowest.", "r²SCAN can choose the wrong magnetic order, or give one to a crystal that really has none."], "caution": "The crystal's structure or ground state is in some doubt; see the notes after the results.", "structure": {"cell": {"a": 5.027, "c": 9.184}, "sites": [["Sc", "2b", 0, 0, 0], ["Ti", "2c", "1/3", "2/3", 0.25], ["Ir", "2d", "2/3", "1/3", 0.25], ["O", "12i", 0.0004, 0.3446, 0.1343]], "relaxed_in": "r²SCAN", "starting_structure": "a calculated one from the Alexandria database"}, "values": {"sites": {"Ir": {"isomer_shift_mm_per_s": -0.26, "contact_hyperfine_field_T": null}}}, "ground_state": {"method": "r²SCAN", "program": "our DFT code", "energy_above_hull_meV_per_atom": 74, "magnetic_order": "antiferromagnetic", "kind_of_order_is_decided_in_this_method": false}, "notes_on_the_results": {"notes": ["At Ir the calculation gives a contact hyperfine field of size 53.9 T.", "By Löwdin's projections, Ir's d orbitals hold 6.79 electrons, and dxy + dx²−y² − (dxz + dyz)/2 − dz² is +0.01, with z along the axis of Vzz. These counts move charge from anions to cations, so they compare only between sites with like neighbours, and to about 0.03 electron. A positive imbalance makes Vzz more positive, but uneven p orbitals, which aren't counted, often outweigh it.", "The remaining notes are on the crystal's structure and ground state.", "The magnetic order is undecided, since the lowest states are too close to rank with confidence.", "The Ir ions lie on a symmetry axis and, by a rough count from the net moment, may have their d level partly filled, and no run started from a Jahn–Teller distortion that alternates from ion to ion. So r²SCAN could have missed a gap that needs such a distortion, or an order of the orbitals or charges.", "Without a U, the gap in r²SCAN of a compound with moments on an open d shell can be several times too narrow.", "By the formula's charges, its Ir has four 5d electrons, and in an octahedron spin–orbit coupling usually leaves such an ion with no moment (J = 0). So the real crystal may well have no moments on Ir, and no order of them. In our tests K₂OsBr₆ and Ba₂YIrO₆ kept their moments even with the coupling, though both are really non-magnetic (Warzanowski et al., doi:10.1103/PhysRevB.108.125120, 2023; and Hammerath et al., arXiv:1707.06027, 2017)."]}, "run_times": {"this_property": ["Our DFT code, r²SCAN single point with electric field gradients, 2 runs (18 atoms, spin-polarised, 800 eV cutoff): 1.8 min (600 k-points) and 3.0 min (1,183 k-points) on 16 vCPUs (AMD EPYC).", "Our DFT code, r²SCAN single point (18 atoms, 600 k-points, spin-polarised): 48 s on 16 vCPUs (AMD EPYC).", "Together these used 89 vCPU-minutes."]}}